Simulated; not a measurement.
{"formula": "V5Cr4Rh", "space_group": "P4/mmm", "property": "plasma frequency and Fermi velocity", "method": {"name": "r²SCAN", "program": "The DFT code and BoltzTraP2 26.3.1", "known_error": "In our tests on 28 metals, its plasma frequencies missed the measured ones by 13% in the median and were mostly too high, most of all in the magnets Fe and FeSn, at 1.7 and 2.6 times the measured."}, "notes": ["BoltzTraP2 interpolated the bands from 1020 irreducible k-points. The sums over the Fermi surface are at 300 K, without spin–orbit coupling. The plasma frequency is Drude's, unscreened. All electrons are taken to have one mean free path λ, which isn't calculated. Correlations that make electrons heavier are left out.", "These are the figures of the magnetic order that is given, and can change much with that order.", "The remaining notes are on the crystal's structure and ground state.", "r²SCAN puts the magnetic metals Cr, Fe and Co too low in energy beside many of their compounds, so one that has been made can seem unstable, most of all where that element is among its competing phases.", "r²SCAN can give a metal moments that are too large, or that the real one lacks, and can choose the wrong order."], "values": {"plasma_frequency_eV": 3.97, "rms_fermi_velocity_1e5_m_per_s": 3.36, "resistivity_times_mean_free_path_1e-16_ohm_m2": 12.4, "lowest_plasma_frequency_eV": 3.04, "highest_plasma_frequency_eV": 4.36, "resistivity_times_mean_free_path_along_best_axis_1e-16_ohm_m2": 10.4, "resistivity_times_mean_free_path_along_worst_axis_1e-16_ohm_m2": 20.1, "spin_polarisation_of_current_percent": -16}, "structure": {"cell": {"a": 2.945, "c": 14.808}, "sites": [["V", "1a", 0, 0, 0], ["V", "2g", 0, 0, 0.1984], ["V", "2g", 0, 0, 0.3919], ["Cr", "2h", 0.5, 0.5, 0.0993], ["Cr", "2h", 0.5, 0.5, 0.2985], ["Rh", "1d", 0.5, 0.5, 0.5]], "relaxed_in": "r²SCAN", "starting_structure": "a calculated one from the Alexandria database"}, "ground_state": {"method": "r²SCAN", "program": "dft", "energy_above_hull_meV_per_atom": 63, "magnetic_order": "ferrimagnetic"}, "notes_on_the_results": {"notes": ["The plasma frequency is 4.36 eV in the ab plane and 3.04 along c, with a root mean square of 3.97.", "The resistivity times λ is 10.4 × 10⁻¹⁶ Ω m² in the ab plane and 20.1 along c, with a harmonic mean of 12.4.", "The mean plasma frequency is 2.57 eV for the majority spin and 3.02 eV for the minority spin, which add in squares. In these sums the two spins have 0.11 and 0.58 states per eV and atom, with root-mean-square velocities of 5.57 and 2.78 × 10⁵ m/s. With one relaxation time, the current's spin polarisation is 16%, in favour of the minority spin."]}, "run_times": {"this_property": ["r²SCAN single point with band energies, 8 runs (10 atoms, 676 k-points, spin-polarised): from 17 s (bands at 77 k-points) to 34 s (bands at 320 k-points) on 16 vCPUs (AMD EPYC), summing to 3.5 min.", "BoltzTraP2, band interpolation and Boltzmann transport, 4 runs (10 atoms, 21 bands): from 4 s (77 irreducible k-points) to 14 s (1,020 irreducible k-points) on 4 vCPUs (AMD EPYC), summing to 31 s.", "Together these used 58 vCPU-minutes."]}}